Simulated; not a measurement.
{"formula": "Ag2CuAsS4", "space_group": "I-4", "property": "relaxed structure and formation energy", "method": {"name": "r²SCAN", "program": "dft", "known_error": "On compounds other than oxides and halides in our tests, it missed measured formation enthalpies by 0.06 eV per atom and volumes by 1.6% on average. Its competing phases and elements may have used any of our builds. Put on one zero, their energies agreed within 0.13 meV per atom in nine of ten, but about one magnetic run in fifty ended in another state."}, "notes": ["A learned potential took the relaxation's first steps, and DFT finished it. No distortion of lower symmetry was looked for, except any that an order of spins or orbitals brings, so the crystal may be unstable against one.", "The hull is built from a list of measured and predicted phases of these elements, in the same method. Most of those were relaxed by a learned potential and then loosely by DFT, which in a few left the potential's cell as it was.", "In our tests the cohesive energies of 22 transition metals missed by 0.4 eV per atom on average, and a compound carries its elements' errors in proportion.", "A label such as Ag1 counts that element's sites, in the structure's order.", "Our list of phases has no other structure of this formula, so none was compared.", "r²SCAN puts Cu's and Ag's filled d levels too high, so such a compound's gap is typically 0.6 to 1.1 eV too narrow, and can close."], "caution": "Some of these results are doubtful; see the notes after them.", "structure": {"cell": {"a": 5.696, "c": 10.343}, "sites": [["Ag", "2a", 0, 0, 0], ["Ag", "2c", 0, 0.5, 0.25], ["Cu", "2b", 0, 0, 0.5], ["As", "2d", 0, 0.5, 0.75], ["S", "8g", 0.2045, 0.7426, 0.6251]], "relaxed_in": "r²SCAN", "before_relaxation": {"source": "a calculated one from the Alexandria database", "space_group": "I-4", "cell": {"a": 5.727, "c": 10.559}, "sites": [["Ag", "2a", 0, 0, 0], ["Ag", "2c", 0, 0.5, 0.25], ["Cu", "2b", 0, 0, 0.5], ["As", "2d", 0, 0.5, 0.75], ["S", "8g", 0.2065, 0.7444, 0.6247]]}}, "values": {"formation_energy_eV_per_atom": -0.193, "energy_above_hull_meV_per_atom": 13, "cohesive_energy_eV_per_atom": 3.23, "band_gap_eV": 0.59, "gap_is_direct": true, "least_direct_gap_eV": 0.59, "density_g_per_cm3": 4.77, "volume_Å3_per_atom": 20.98, "magnetic_order": "none", "dimensions_of_bonding": 3, "is_polar": false, "nearest_neighbours_Å": {"As–S": 2.22, "Cu–S": 2.28, "Ag–S": 2.53}, "neighbours": {"Ag1": "4 S at 2.53 Å [AgS₄ tetrahedron, angles 105 to 119°]", "Ag2": "4 S at 2.58 Å [AgS₄ tetrahedron, angles 105 to 120°]", "Cu": "4 S at 2.28 Å [CuS₄ tetrahedron]", "As": "4 S at 2.22 Å [AsS₄ tetrahedron]", "S": "1 As at 2.22 Å, 1 Cu at 2.28 Å and 2 Ag at 2.53 and 2.58 Å"}, "shortest_distances_of_other_pairs_Å": {"Ag–Ag": 3.85, "Ag–Cu": 3.85}, "lowest_mixture_of_other_formulas": [{"formula": "Ag3AsS4", "space_group": "Pmn2_1", "share_of_atoms": 0.518, "formation_energy_eV_per_atom": -0.151, "structure_is_from": "the Materials Project"}, {"formula": "Cu9As4S12", "space_group": "R3", "share_of_atoms": 0.347, "formation_energy_eV_per_atom": -0.323, "structure_is_by_analogy": true}, {"formula": "AgS2", "space_group": "Pa-3", "share_of_atoms": 0.069, "formation_energy_eV_per_atom": -0.08, "structure_is_by_analogy": true}, {"formula": "Ag7AsS6", "space_group": "P2_13", "share_of_atoms": 0.065, "formation_energy_eV_per_atom": -0.151, "structure_is_from": "the Materials Project"}], "energy_above_that_mixture_meV_per_atom": 13}, "notes_on_the_results": {"notes": ["With a gap as narrow as this crystal's, r²SCAN can put the wrong valley lowest, as it does in Ge.", "Through its 4 S, each Ag shares corners with 4 Ag (Ag–S–Ag 98°), 4 Cu and 4 As. Through its 4 S, Cu shares corners with 8 Ag and 4 As. Through its 4 S, As shares corners with 8 Ag and 4 Cu.", "The formation energy is relative to fcc Ag, fcc Cu, black As (not its usual form) and orthorhombic S₈.", "No moments survive from a start with parallel spins.", "The band gap is direct, at Γ."]}, "run_times": {"relaxation_and_ground_state": ["The learned potential PET-MAD, first guess at the structure, which DFT may not use (8 atoms): 12 s on 4 vCPUs (AMD EPYC).", "r²SCAN single point, 3 runs (8 atoms): from 12 s (4×4×4 k-mesh, spin-polarised) to 15 s (256 k-points) on 4 vCPUs, summing to 40 s.", "r²SCAN relaxation (8 atoms, 5×5×5 k-mesh, 5 steps): 16 s on 4 vCPUs (Intel Xeon Platinum 8488C).", "r²SCAN single point with band energies, 3 runs (8 atoms, 128 k-points): from 6 s (bands at 14 k-points) to 25 s (bands at 126 k-points) on 4 vCPUs, summing to 40 s.", "Together these used 7.2 vCPU-minutes."]}}